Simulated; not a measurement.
{"formula": "MgRh3In2", "space_group": "P4/mmm", "property": "orbital make-up of the electronic states", "method": {"name": "r²SCAN, with Löwdin's projections of the states", "program": "our DFT code", "known_error": "In our tests on 61 crystals, our DFT code and VASP agreed within 0.05 eV on a centre and 1 point on a share nine times in ten, but another choice of orbitals often changes a share by 10 to 60% of itself, and typically moves a centre by 0.1 eV, or by 0.3 for an early metal's d and 0.7 for a metal's p."}, "notes": ["Our DFT code projects the states on free atoms' orbitals, made orthogonal by Löwdin's method, and our own script averages over energy, so counts and shares are approximate.", "A shell's centre is the mean energy of the middle 80% of its filled states, over all its element's atoms, and its marks are the means around their 10% and 90% points. Its count includes its share of the bonds, so a formally empty shell has one too.", "Energies are from the Fermi level, and states are counted down to −12 eV, or −17 for In 5s and In 5p. A shell may have gaps between its marks, so its centre is a mean and needn't be a level. Weight in a distant band can pull a mark far out, and the centre too.", "Densities of states are of both spins, and are converged to about 5%, except beside narrow peaks and in dips. Those at the Fermi level are averaged over about 0.1 eV, so beside a steep edge they take in its tail.", "The rest of the states lies in shells that aren't named, such as most elements' outer s, or in no orbital, as between the atoms. Most metals' empty p shells aren't projected on, so their neighbours' counts and shares take in part of that weight.", "These states are calculated without spin–orbit coupling, which would split In 5p."], "values": {"filled_shells": {"Rh 4d": {"electrons_per_atom": 8.6, "centre_eV": -2.17, "lower_mark_eV": -4.0, "upper_mark_eV": -0.9}, "In 5s": {"electrons_per_atom": 1.0, "centre_eV": -6.64, "lower_mark_eV": -8.8, "upper_mark_eV": -3.5}, "In 5p": {"electrons_per_atom": 2.1, "centre_eV": -3.85, "lower_mark_eV": -7.3, "upper_mark_eV": -1.2}}, "states_at_the_fermi_level_per_eV_per_atom": 0.23, "mean_states_per_eV_per_atom_in_ranges_from_the_fermi_level": {"−1.5 to 0 eV": 1.05, "−0.3 to 0 eV": 0.29, "0 to 0.3 eV": 0.18, "0 to 1.5 eV": 0.35}, "shares_at_the_fermi_level_percent": {"Rh 4d": 71, "In 5p": 15, "In 5s": 2, "the rest": 12}, "states_at_the_fermi_level_per_eV_per_atom_of_its_element": {"Rh 4d": 0.33, "In 5s": 0.014, "In 5p": 0.1}}, "structure": {"cell": {"a": 3.175, "c": 9.453}, "sites": [["Mg", "1a", 0, 0, 0], ["Rh", "1d", 0.5, 0.5, 0.5], ["Rh", "2h", 0.5, 0.5, 0.1637], ["In", "2g", 0, 0, 0.3272]], "relaxed_in": "r²SCAN", "starting_structure": "a calculated one from the Alexandria database"}, "ground_state": {"method": "r²SCAN", "program": "our DFT code", "energy_above_hull_meV_per_atom": 40, "magnetic_order": "none"}, "notes_on_the_results": {"notes": ["Within 1.5 eV of the Fermi level the density of states, per eV and atom and averaged over about 0.1 eV, is highest (2.42) at −1.35 eV. It stays above half of that from −2.33 to −0.88 eV, which reaches beyond those 1.5 eV. Within 1.5 eV of the Fermi level it is lowest (0.17) at +0.20 eV.", "The remaining notes are on the crystal's structure and ground state.", "The crystal lies 40 meV per atom above another structure of this formula, one built by analogy with a form of ScRh₃In₂, in space group P-3m1."]}, "run_times": {"this_property": ["Our DFT code, r²SCAN single point with density of states (6 atoms, 484 k-points, 3,087-point k-mesh for the density of states): 38 s on 4 vCPUs (Intel Xeon)."]}}